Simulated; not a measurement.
{"formula": "ZrTi4In3", "space_group": "P4/mmm", "property": "optical response and colour of a metal", "method": {"name": "r²SCAN", "program": "dft", "known_error": "In our tests on 21 metals, its reflectance near 633 nm missed the measured one by 4 percentage points in the median, but by 19 to 28 in copper, TiN and AuAl₂, and in an earlier test by 38 in VN."}, "notes": ["The spectrum is that of independent particles, without local fields or spin–orbit coupling. The free electrons' damping isn't calculated, but taken as 0.1 eV. The transitions between bands are smeared by 0.1 eV, and their lifetimes, which would smooth peaks and dips, are left out.", "A reflectance is a flat surface's at normal incidence, and the colour is that of its mirror reflection in daylight. They and ε are means over polarisations. The film is free-standing and has that mean ε, and the sunlight is AM1.5G. The sphere is far smaller than the wavelength, and a value for a range is a mean over photon energy.", "These are the figures of the magnetic order that is given, and can change much with that order. The plasma energy and colour can be far off if the moments are false.", "The lowest plasmon is taken as the first energy at which ε₁ rises through zero with an ε₂ under 2, or under 5 if that zero is sharp. The strongest peak of energy loss can lie far higher. Over 8 eV ε₁ often grazes zero, so the plasmon can be many eV wide, and another zero could have counted. Its energy hasn't been tested against measurement.", "The remaining notes are on the crystal's structure and ground state.", "r²SCAN can give a metal moments that are too large, or that the real one lacks, and can choose the wrong order."], "values": {"unscreened_plasma_energy_of_free_electrons_eV": 2.22, "least_unscreened_plasma_energy_over_polarisations_eV": 1.34, "polarisation_of_plasmon_and_onset": "across c", "lowest_plasmon_eV": 14.2, "interband_onset_eV": null, "reflectance_percent": {"450 nm": 50, "550 nm": 52, "633 nm": 54, "650 nm": 53}, "permittivity_at_633_nm": {"ε1": 0.34, "ε2": 20}, "interband_ε2": {"0.5 eV": 61, "0.75 eV": 65, "1 eV": 39, "1.25 eV": 37, "1.5 eV": 24, "2 eV": 20, "3 eV": 13, "5 eV": 12}, "colour_CIELAB": {"L*": 77, "a*": 3, "b*": 2, "C*": 3}, "sunlight_absorbed_by_an_opaque_piece_percent": 43, "daylight_through_a_10_nm_film_percent": 26, "width_of_hyperbolic_range_eV": 0.0, "absorption_of_a_small_sphere_in_water_um2_per_um3": {"400 to 700 nm": 16, "700 to 1350 nm": 5.0}, "mean_interband_ε2_from_800_to_2500_nm": 45}, "structure": {"cell": {"a": 4.2, "c": 8.906}, "sites": [["Zr", "1a", 0, 0, 0], ["Ti", "4i", 0, 0.5, 0.2523], ["In", "1b", 0, 0, 0.5], ["In", "1c", 0.5, 0.5, 0], ["In", "1d", 0.5, 0.5, 0.5]], "relaxed_in": "r²SCAN", "starting_structure": "a calculated one from the Alexandria database"}, "ground_state": {"method": "r²SCAN", "program": "dft", "energy_above_hull_meV_per_atom": 58, "magnetic_order": "antiferromagnetic"}, "notes_on_the_results": {"notes": ["The free electrons' plasma energy is 2.22 eV (2.5 across c and 1.3 along c). The plasmon is given for light polarised across c, where the crystal conducts best. That polarisation's ε₁ first rises through zero at 0.31 eV, but with an ε₂ of 72 that is too damped to count as a plasmon. The lowest zero that is sharp, or has little loss, is the plasmon at 14.20 eV.", "Up to 8 eV, the mean ε₂ of the transitions between bands has local peaks of 66 at 0.7 eV and 12 at 5.0 eV. For light polarised across c, the ε₂ of the transitions between bands is already over 1 at 0.3 eV, the lowest energy that is looked at, so no onset is given. A clear window, in which it stays under 1 just above the plasmon, is looked for only where the plasmon lies under 5 eV.", "At 633 nm, by axis, ε is −0.24 + 22i across c and 1.5 + 18i along c. Depending on the polarisation, it reflects 55% across c and 50% along c, a contrast of 5 points.", "The absorption of a small sphere of it in water has no strong, clear peak between 0.5 and 5 eV, but rises to 42 μm² per μm³ by 5 eV. The sphere's plasmon needs ε₁ near −3.5 and a small ε₂.", "From 1.45 eV to 1.80 eV, ε₁ is negative for one polarisation and positive for another, and that is the widest of several such stretches. But to count as hyperbolic it has to be larger in size than ε₂ in both, and no such range is 0.05 eV wide. Within that stretch it comes nearest at 1.56 eV, where ε is 2.1 + 25i across c and −6.4 + 21i along c."]}, "run_times": {"this_property": ["r²SCAN single point with independent-particle optics (8 atoms, 576 k-points, 122 bands, k·p interpolation between the k-points, spin-polarised): 3.3 min on 4 vCPUs (AMD EPYC)."]}}